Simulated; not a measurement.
{"formula": "Y3Fe5O12", "space_group": "Ia-3d", "property": "the electronic and static permittivities, Born charges and optical vibrations at Γ", "method": {"name": "the dielectric response, starting from the crystal as relaxed in revPBE+D3", "program": "our DFT code", "run_in": "revPBE+D3", "as_run": ["Our DFT code calculated the response to a field and the vibrations at Γ by perturbation theory in revPBE+D3, for the relaxed crystal, in its magnetic order."], "by_quantity": ["birefringence: revPBE+D3, of the electrons alone, at long wavelengths; in size", "refractive index: revPBE+D3, of the electrons alone, at long wavelengths"], "in_general": "Perturbation theory gives the electronic permittivity and, except in most magnets, the Born charges. Where it can't take the ground state's functional, another stands in. Harmonic vibrations give the ions' part. Against measurements, r²SCAN's electronic permittivity was typically 5% off (HSE06's 2%), at worst 31% high or 66% low, and the top frequency 3%. Across 120 crystals, r²SCAN's static permittivity was typically 4% off below 20, and 21% above. Our DFT code gives the electrons' response and force constants. A repeat uses VASP. Our own scripts take slopes where runs give only forces or Berry phases, impose symmetry and sum rules, find the modes, and apply Gonze and Lee's formulas.", "caveats": ["In our tests r²SCAN's ε∞ was 7% above measurement in GaAs, but 29% in Cu₂O, whose band edge has d states."]}, "notes": ["Our DFT code calculated the response to a field and the vibrations at Γ by perturbation theory in revPBE+D3, for the relaxed crystal, in its magnetic order."], "caution": "Some of these results are doubtful; see the notes after them.", "structure": {"cell": {"a": 12.365}, "sites": [["Y", "24c", 0.125, 0, 0.25], ["Fe", "16a", 0, 0, 0], ["Fe", "24d", 0.375, 0, 0.25], ["O", "96h", 0.0275, 0.0573, 0.6504]], "relaxed_in": "revPBE+D3", "starting_structure": "a measured one from the Crystallography Open Database"}, "values": {"electronic_permittivity": 9.09, "static_permittivity": 25.9, "refractive_index": 3.015, "birefringence": 0, "lowest_optical_vibration_at_Γ_in_cm⁻¹": 87, "highest_vibration_at_Γ_without_the_longitudinal_shift_in_cm⁻¹": 678, "highest_vibration_at_Γ_with_the_longitudinal_shift_in_cm⁻¹": 678}, "notes_on_the_results": {"notes": ["Electronic permittivity ε∞, with the ions held: 9.09. Well below the gap and above the vibrations, the mean gives a refractive index of 3.015. In revPBE+D3, whose gaps are usually too narrow, the least direct gap is only 0.81 eV, so the index and the figures that follow from it may be too large. In our tests r²SCAN's ε∞ was 7% above measurement in GaAs, but 29% in Cu₂O, whose band edge has d states.", "Born charges in e, as means over directions: Y +3.97, Fe1 +5.06, Fe2 +2.61 (principal values +2.13, +2.13 and +3.57), O −2.49 (principal values −3.46, −2.09 and −1.92).", "Static permittivity, with the ions free and the cell held: 25.9. Of the 16.8 that the ions add to the mean, 3.72 comes from the vibration at 273 cm⁻¹ (kinetic energy 66% O, 19% Fe and 14% Y), 2.99 from that at 294 cm⁻¹ (77% O and 19% Fe) and 2.73 from that at 233 cm⁻¹ (70% Fe and 22% O). The lowest vibration that adds 0.1 or more is at 87 cm⁻¹ (57% Y, 33% Fe and 11% O), and adds 0.24. The polar vibrations' mean frequency, weighted by what each adds and taken over inverse squares, is 203 cm⁻¹.", "Optical vibrations at Γ, without the longitudinal shift, run from 87 to 678 cm⁻¹, and number 237. The lowest one's kinetic energy is 57% Y, 33% Fe and 11% O, and the highest one's 82% O and 18% Fe. With the field that a long polar wave brings, the polar vibrations reach 637 cm⁻¹ at most, so the highest frequency is still the 678 of one that isn't polar."], "on_the_method": {"caveats": ["In revPBE+D3, whose gaps are usually too narrow, the least direct gap is only 0.81 eV, so the index and the figures that follow from it may be too large."]}}, "run_times": {"this_calculation": ["Our DFT code, revPBE+D3 DFPT Γ-point phonons, permittivity and Born charges with their ground state (80 atoms, 3×3×3 k-mesh, 4×4×4 k-mesh for the field's response in a reduced basis, spin-polarised): 51 min on 32 vCPUs (AMD EPYC)."]}}